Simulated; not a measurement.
{"formula": "V4Fe5Al", "space_group": "P4/mmm", "property": "electric field gradients and quadrupole couplings", "method": {"name": "r²SCAN", "program": "dft", "known_error": "In our tests on 74 crystals, none a known magnet or with a U, 83 quadrupole couplings lay typically 10% from the measured ones, but small ones can be far off, and in four salts with nearly degenerate d orbitals Fe's Mössbauer splittings were mostly 1.6 to 3 times too large."}, "notes": ["The gradients are for atoms at rest. Vzz is the tensor's principal value of largest size. A coupling is the size of eQVzz/h, for the isotope's tabulated quadrupole moment Q (Stone, IAEA, INDC(NDS)-0833, 2021). A site's number counts its element's sites in the structure's order.", "The gradients are those of the magnetic state, whose order, uneven filling of the orbitals or slight distortion can give a site a gradient or an asymmetry that the structure's symmetry forbids. Where it makes a site's atoms differ, the largest is given. An NQR line leaves out the hyperfine field of that order, which would split it.", "The remaining notes are on the crystal's structure and ground state.", "r²SCAN puts the magnetic metals Cr, Fe and Co too low in energy beside many of their compounds, so one that has been made can seem unstable, most of all where that element is among its competing phases.", "r²SCAN can give a metal moments that are too large, or that the real one lacks, and can choose the wrong order."], "values": {"sites": {"V1": {"Vzz_1e21_V_per_m2": 0.22, "asymmetry": 0.0, "isotope": "51V", "quadrupole_coupling_size_MHz": 0.272, "highest_NQR_line_MHz": 0.058}, "V2": {"Vzz_1e21_V_per_m2": 0.9, "asymmetry": 0.0, "isotope": "51V", "quadrupole_coupling_size_MHz": 1.13, "highest_NQR_line_MHz": 0.242}, "Fe1": {"Vzz_1e21_V_per_m2": 0.66, "asymmetry": 0.0}, "Fe2": {"Vzz_1e21_V_per_m2": -0.43, "asymmetry": 0.0}, "Fe3": {"Vzz_1e21_V_per_m2": -0.84, "asymmetry": 0.0}, "Al": {"Vzz_1e21_V_per_m2": -0.95, "asymmetry": 0.0, "Vzz_axis": "along c (towards a neighbouring V)", "isotope": "27Al", "quadrupole_coupling_size_MHz": 3.38, "highest_NQR_line_MHz": 1.01}}}, "structure": {"cell": {"a": 2.911, "c": 14.496}, "sites": [["V", "2g", 0, 0, 0.1021], ["V", "2g", 0, 0, 0.3059], ["Fe", "1c", 0.5, 0.5, 0], ["Fe", "2h", 0.5, 0.5, 0.2029], ["Fe", "2h", 0.5, 0.5, 0.3966], ["Al", "1b", 0, 0, 0.5]], "relaxed_in": "r²SCAN", "starting_structure": "a calculated one from the Alexandria database"}, "ground_state": {"method": "r²SCAN", "program": "dft", "energy_above_hull_meV_per_atom": 77, "magnetic_order": "antiferromagnetic"}, "notes_on_the_results": {"notes": ["By Löwdin's projections, Al's p orbital along the axis of Vzz holds 0.97 electrons, and the two across it 0.84 each on average. These counts move charge from anions to cations, so they compare only between sites with like neighbours, and to about 0.03 electron. In our tests an imbalance of under 0.2 electron followed the gradient poorly.", "At V1, V2, Fe1, Fe2 and Fe3, a coarser mesh of k-points may change the gradient by up to a quarter, or by 0.04 × 10²¹ V/m² where it is small."]}, "run_times": {"this_property": ["r²SCAN single point with electric field gradients, 2 runs (20 atoms, spin-polarised): 35 s (392 k-points) and 89 s (968 k-points) on 16 vCPUs (AMD EPYC).", "r²SCAN single point (20 atoms, 392 k-points, spin-polarised): 47 s on 16 vCPUs (AMD EPYC).", "Together these used 46 vCPU-minutes."]}}